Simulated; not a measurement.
{"material": "amorphous C₈₁H₁₉ at 2.482 g/cm³", "nominal_atomic_percent": {"C": 81.0, "H": 19.0}, "how_its_cells_were_made": "Learned potentials (NEPs) cooled 6 melts of about 116 atoms (starting temperature 4000 K) at 35 to 140 K/ps, at the stated density. Of several coolings of each, the amorphous one of lowest energy was annealed by the learned potential PET-MAD. The amorphous ones were 6 from NEP89. VASP, in r²SCAN+rVV10 without spin, then relaxed each glass's atoms at 0 K. Springs hindered gas molecules from forming while it was hot. The density is an input. So fast a quench leaves far more dangling bonds than a real film has, and the composition may really crystallise or unmix.", "cell": "Number 2 of 6. One cell's values scatter about the glass's.", "atoms_in_the_cell": {"C": 93, "H": 22}, "structure": {"method": "A learned potential's quench, last relaxed in r²SCAN+rVV10 by our DFT code.", "cubic_cell_side_angstrom": 9.134, "positions_angstrom": {"C": [[1.08, 2.98, 8.77], [6.4, 1.74, 4.17], [6.18, 6.5, 4.87], [7.34, 2.93, 4.27], [7.25, 5.3, 8.29], [1.75, 7.1, 6.45], [4.77, 0.12, 4.31], [8.94, 4.69, 6.67], [0.95, 3.9, 6.32], [8.46, 4.66, 8.02], [3.42, 2.77, 5.8], [0.94, 8.53, 0.84], [9.07, 6.12, 1.31], [4.64, 2.29, 5.55], [1.65, 2.79, 2.27], [8.32, 1.53, 8.33], [5.37, 8.59, 2.14], [6.36, 8.2, 0.97], [8.9, 8.52, 1.76], [5.62, 1.29, 7.69], [8.18, 1.91, 5.05], [6.58, 5.18, 0.5], [3.42, 8.0, 7.78], [4.42, 7.46, 2.26], [6.79, 7.09, 3.69], [5.66, 8.11, 8.7], [1.34, 3.77, 4.99], [8.37, 0.57, 4.19], [1.65, 8.89, 3.34], [0.97, 4.86, 3.97], [2.16, 2.66, 0.71], [6.97, 5.98, 5.96], [1.39, 8.24, 5.83], [1.7, 3.29, 7.41], [3.74, 4.21, 1.52], [2.56, 1.22, 0.38], [0.03, 3.97, 0.04], [0.33, 0.42, 3.04], [1.03, 8.28, 8.54], [7.63, 9.05, 0.96], [3.94, 0.73, 0.39], [2.23, 8.74, 4.71], [2.17, 5.73, 4.31], [2.66, 5.16, 2.02], [4.04, 2.98, 8.34], [4.12, 8.34, 9.07], [2.04, 7.32, 7.92], [4.14, 2.12, 2.97], [8.24, 3.5, 1.16], [8.24, 6.61, 3.51], [7.33, 1.16, 1.82], [3.93, 6.34, 5.86], [4.73, 3.57, 2.39], [8.8, 7.04, 2.24], [6.48, 0.05, 7.75], [4.79, 0.98, 1.82], [8.9, 8.39, 7.77], [6.87, 9.11, 6.14], [2.72, 2.49, 3.35], [8.77, 5.6, 4.3], [4.34, 7.02, 7.09], [5.51, 6.91, 7.74], [6.88, 3.92, 1.13], [0.22, 8.96, 6.41], [6.02, 1.75, 1.62], [0.16, 4.68, 1.41], [1.27, 4.35, 2.4], [5.92, 3.11, 1.68], [6.84, 1.41, 5.64], [4.61, 1.61, 8.49], [7.82, 0.18, 8.49], [2.27, 6.01, 8.66], [3.72, 7.28, 1.04], [3.57, 8.83, 4.66], [8.22, 8.73, 5.45], [2.46, 2.91, 4.65], [1.36, 0.58, 9.05], [2.86, 6.21, 0.86], [6.1, 8.65, 3.45], [8.23, 5.39, 5.65], [3.36, 3.44, 0.45], [3.03, 5.83, 3.28], [0.45, 1.66, 8.64], [2.59, 6.24, 5.62], [4.19, 6.64, 3.39], [5.86, 2.18, 6.48], [4.82, 6.43, 4.72], [8.45, 2.18, 1.81], [7.07, 0.66, 3.38], [0.44, 1.83, 2.41], [4.93, 1.67, 4.22], [6.57, 6.02, 7.31], [3.01, 3.02, 7.18]], "H": [[6.05, 8.52, 5.73], [1.56, 7.83, 3.05], [9.01, 2.21, 5.66], [6.29, 6.58, 2.85], [6.19, 3.18, 6.77], [0.45, 0.87, 6.54], [1.38, 5.42, 8.67], [7.03, 5.92, 1.16], [7.72, 3.43, 3.4], [5.02, 4.16, 3.27], [5.51, 5.38, 0.44], [2.97, 5.44, 8.04], [6.66, 7.22, 1.27], [8.28, 7.69, 5.21], [0.07, 6.49, 0.31], [6.91, 3.67, 4.94], [1.83, 8.19, 1.32], [7.68, 2.36, 8.09], [3.29, 8.9, 7.17], [8.48, 7.39, 7.62], [4.83, 3.69, 8.08], [2.42, 0.18, 2.7]]}}, "density": {"method": "It's an input.", "g_per_cm3": 2.48}, "pressure": {"method": "The static pressure at that density, in r²SCAN+rVV10 by our DFT code.", "known_error": "It was within 1.5 GPa of VASP's in 19 films. It depends on the quench, and isn't a prediction of a deposited film's stress.", "gpa": 2.7}, "thermal_conductivity": {"method": "Calculated by the harmonic theory of Allen and Feldman, in r²SCAN+rVV10 without spin, by our plane-wave PAW DFT code. That relaxed the cell's atoms again at its volume, to 0.003 eV/Å, and found its force constants by perturbation theory, at 500 eV and the k-point (¼, ¼, ¼). They were interpolated to 4×4×4 wavevectors. The long-ranged forces of the Born charges are left out in this cell, where the filled and empty levels at that k-point, which may be a defect's, lie within 0.5 eV, and the levels there are smeared by 0.05 eV. A mode's diffusivity sums its couplings to the others by the heat flux, and we gave that sum's delta function a Gaussian's standard deviation of 2.7 meV, which is four spacings of the lower half of the modes. The modes have Bose–Einstein statistics, and the structure is frozen at every temperature. Anharmonicity, the long free paths of sound waves, any electrons' heat and a film's interfaces are left out.", "known_error": "It failed its check, and can read far too low. For 17 films of silicon nitride, silicon and carbon at room temperature, it gave a median 0.7 of the measured value, and 0.4 to 1.0 for eight in ten. It told them apart no better than one constant does. Hydrogenated silicon came out at a third of the measured value, and a bulk diamond-like carbon at under a tenth. Three carbon films read 0.8 to 1.5 at room temperature, and 0.4 to 0.9 at 100 K.", "cautions": ["Some of these results are doubtful; see the notes after them."], "at_300_k_w_per_m_k": 1.78, "along_x_y_and_z_at_300_k_w_per_m_k": [2.01, 1.19, 2.14], "by_temperature_w_per_m_k": {"100 K": 0.447, "150 K": 0.819, "200 K": 1.18, "250 K": 1.51, "300 K": 1.78, "400 K": 2.2, "500 K": 2.47, "600 K": 2.66}, "notes_on_the_results": {"cautions": ["In this cell, halving or doubling the Gaussian changes the value at 300 K by 12%.", "In this cell, halving or doubling the Gaussian changes the value at 100 K by 36%."]}}, "run_times": ["r²SCAN+rVV10 relaxation, perturbation theory and Allen–Feldman sums in our DFT code (115 atoms): 378 s on 16 vCPUs (AMD EPYC)."]}